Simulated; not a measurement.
{"formula": "NdGaO3", "space_group": "Pnma", "property": "sound speeds, the Debye temperature, and rough estimates of the thermal conductivity", "method": {"name": "Christoffel's equation for sound, starting from the crystal as relaxed in LDA", "program": "dft", "run_in": "LDA", "by_quantity": ["Debye temperature, longitudinal speed of sound, transverse speed of sound: LDA, from the elastic constants"], "in_general": "The elastic constants, from strained cells in the ground state's own method, give the speeds and the Debye temperature. Cahill's model gives the conductivity of a glass, and Slack's formula a rough one for the crystal, with no scattering calculated and the anharmonicity guessed from Poisson's ratio. In our test on 51 measured crystals, with r²SCAN's elastic constants, Slack's was typically off by a factor of 2.6, either way. The ground state's own program gives the stresses. Our own scripts fit the elastic constants to them, and apply the published formulas.", "caveats": ["Our PAW files hold the 4f electrons of Nd in the core, as those of a trivalent ion, so its 4f moments and levels are left out unless a method treats that shell by name."]}, "values": {"longitudinal_sound_speed_of_a_polycrystal_in_km/s": 6.33, "shear_sound_speed_of_a_polycrystal_in_km/s": 3.35, "Debye_mean_of_the_sound_speeds_in_km/s": 3.73, "highest_sound_speed_in_any_direction_in_km/s": 6.64, "lowest_sound_speed_in_any_direction_in_km/s": 2.94, "acoustic_impedance_of_a_polycrystal_in_MRayl": 49.3, "Debye_temperature_from_the_elastic_constants_in_K": 497, "least_lattice_thermal_conductivity_at_300_K_by_Cahill's_model_in_W/(m_K)": 1.2, "lattice_thermal_conductivity_at_300_K_by_Slack's_formula_in_W/(m_K)": 6.2}, "structure": {"cell": {"a": 5.462, "b": 7.628, "c": 5.365}, "sites": [["Nd", "4c", 0.0474, 0.25, 0.4883], ["Ga", "4a", 0, 0, 0], ["O", "4c", 0.4824, 0.25, 0.5813], ["O", "8d", 0.2106, 0.5438, 0.7113]], "relaxed_in": "LDA", "starting_structure": "a measured one from the Crystallography Open Database"}, "notes_on_the_results": {"notes": ["Sound, from the elastic constants by the DFT code's LDA: in a polycrystal 6.33 km/s lengthwise and 3.35 in shear, from a bulk modulus of 195 GPa, a shear modulus of 87.5 GPa and a density of 7.78 g/cm³. Its acoustic impedance is 49.3 MRayl.", "The three waves' speeds in km/s are 5.67, 3.86 and 3.21 along a; 6.31, 3.86 and 3.65 along b; 6.47, 3.65 and 3.21 along c. Over all directions they range from 2.94 to 6.64.", "Debye temperature: 497 K, from a mean speed of 3.73 km/s, which is over the single crystal's directions and weights the slowest waves most.", "Cahill's model gives 1.20 W/(m K) at 300 K for the conductivity that its lattice would have as a glass, which is roughly the least that it could have.", "Slack's formula gives 6.2 W/(m K) at 300 K, for 20 atoms in the primitive cell and a Grüneisen parameter of 1.80, which is only guessed from Poisson's ratio, 0.30. No scattering of phonons was calculated."]}, "run_times": {"this_calculation": ["LDA relaxation in a fixed cell for the elastic constants, 7 runs (20 atoms, 90 k-points): from 7 s (1 step) to 33 s (5 steps) on 16 vCPUs, summing to 2.4 min."]}}